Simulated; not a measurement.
{"formula": "Ti2V2Ni", "space_group": "I4/mmm", "property": "electric field gradients and quadrupole couplings", "method": {"name": "r²SCAN", "program": "our DFT code", "known_error": "In our tests on 74 crystals, none a known magnet or with a U, 83 quadrupole couplings lay typically 10% from the measured ones, but small ones can be far off, and in four salts with nearly degenerate d orbitals Fe's Mössbauer splittings were mostly 1.6 to 3 times too large."}, "notes": ["The gradients are for atoms at rest. Vzz is the tensor's principal value of largest size. A coupling is the size of eQVzz/h, for the isotope's tabulated quadrupole moment Q (Stone, IAEA, INDC(NDS)-0833, 2021).", "The gradient at Ni is less sure than the known error says. In our repeats of gradients over 0.3 × 10²¹ V/m² that passed our other checks, our DFT code's and VASP's sizes differed by over a quarter at 17 of 48 sites of Ni and 12 of 44 of Ir, against 4% of all others.", "The gradients are those of the magnetic state, whose order, uneven filling of the orbitals or slight distortion can give a site a gradient or an asymmetry that the structure's symmetry forbids. Where it makes a site's atoms differ, the largest is given. An NQR line leaves out the hyperfine field of that order, which would split it."], "caution": "Some of these results are doubtful; see the notes after them.", "structure": {"cell": {"a": 3.049, "c": 15.095}, "sites": [["Ti", "4e", 0, 0, 0.4016], ["V", "4e", 0, 0, 0.2044], ["Ni", "2a", 0, 0, 0]], "relaxed_in": "r²SCAN", "starting_structure": "a calculated one from the Alexandria database"}, "values": {"sites": {"Ti": {"Vzz_1e21_V_per_m2": -0.78, "asymmetry": 0.11, "isotope": "49Ti", "quadrupole_coupling_size_MHz": 4.63, "highest_NQR_line_MHz": 0.991}, "V": {"Vzz_1e21_V_per_m2": 2.64, "asymmetry": 0.04, "Vzz_axis": "along c", "isotope": "51V", "quadrupole_coupling_size_MHz": 3.32, "highest_NQR_line_MHz": 0.711}, "Ni": {"Vzz_1e21_V_per_m2": -2.53, "asymmetry": 0.51, "isotope": "61Ni", "quadrupole_coupling_size_MHz": 9.91, "highest_NQR_line_MHz": 5.16}}}, "ground_state": {"method": "r²SCAN", "program": "our DFT code", "energy_above_hull_meV_per_atom": 0, "magnetic_order": "antiferromagnetic", "kind_of_order_is_decided_in_this_method": false}, "notes_on_the_results": {"notes": ["By Löwdin's projections, V's d orbitals hold 4.05 electrons, and dxy + dx²−y² − (dxz + dyz)/2 − dz² is +0.02, with z along the axis of Vzz. These counts move charge from anions to cations, so they compare only between sites with like neighbours, and to about 0.03 electron. A positive imbalance makes Vzz more positive, but uneven p orbitals, which aren't counted, often outweigh it.", "At Ti and Ni, a coarser mesh of k-points may change the gradient by up to a quarter, or by 0.04 × 10²¹ V/m² where it is small.", "The remaining notes are on the crystal's structure and ground state.", "The magnetic order is undecided, since the lowest states are too close to rank with confidence. DFT often gives a metal weak moments that the real one lacks, so this one's may not be real.", "In its magnetic order, a distortion strains the crystal by up to 1.0%, which is averaged out in the structure that is given."]}, "run_times": {"this_property": ["Our DFT code, r²SCAN single point with electric field gradients, 2 runs (10 atoms, spin-polarised): 63 s (1,350 k-points) and 1.8 min (2,940 k-points) on 16 vCPUs (AMD EPYC).", "Our DFT code, r²SCAN single point (10 atoms, 800 k-points, spin-polarised): 53 s on 16 vCPUs (AMD EPYC).", "Together these used 60 vCPU-minutes."]}}